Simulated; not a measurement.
{"formula": "CaCoF4", "space_group": "Cmmm", "property": "band gap", "method": {"name": "HSE06, without phonons or spin–orbit coupling", "program": "dft", "known_error": "In our tests on 44 magnetic insulators of 3d metals, HSE06 missed the measured gap, mostly an edge of absorption, by 0.7 eV on average, and was usually too wide."}, "notes": ["Whether the gap is direct is judged in the zone of the magnetic cell, which is twice as large as the crystal's primitive cell and folds its bands.", "Excitations within a partly filled d shell can absorb light far below this gap.", "The remaining notes are on the crystal's structure and ground state.", "r²SCAN+U can choose the wrong magnetic order, or give one to a crystal that really has none."], "caution": "The crystal's structure or ground state is in some doubt; see the notes after the results.", "structure": {"cell": {"a": 6.916, "b": 7.024, "c": 3.376}, "sites": [["Ca", "2a", 0, 0, 0], ["Co", "2c", 0.5, 0, 0.5], ["F", "4h", 0.211, 0, 0.5], ["F", "4i", 0, 0.3202, 0]], "relaxed_in": "r²SCAN+U (U = 2.3 eV on Co)", "starting_structure": "a calculated one from the Open Quantum Materials Database"}, "values": {"band_gap_eV": 5.2, "gap_type": "indirect", "least_direct_gap_eV": 5.24, "sizes_of_the_largest_moments_within_atomic_spheres_μB": {"Co": 2.65}}, "ground_state": {"method": "r²SCAN+U", "program": "dft", "energy_above_hull_meV_per_atom": 61, "band_gap_eV": 4.04, "magnetic_order": "antiferromagnetic"}, "notes_on_the_results": {"notes": ["The remaining notes are on the crystal's structure and ground state.", "The crystal's relaxation began in space group C2/m with 6 atoms in the primitive cell, and ended within 0.03 Å of the higher symmetry of space group Cmmm.", "Another structure of this formula, one from Alexandria in space group I4_1/a, lies 37 meV per atom below the crystal."]}, "run_times": {"this_property": ["HSE06 single point with band energies (12 atoms, 36 k-points, bands at 7 k-points, spin-polarised): 23 s on 16 vCPUs (Intel Xeon)."]}}